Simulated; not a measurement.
{"material": "amorphous Y₀.₉Ta₀.₁O₁.₆ on monolayer MoSe₂", "family": "amorphous insulators on monolayer channels", "design": {"channel": "MoSe2", "host": "Y", "guest": "Ta", "share": 0.1, "nitrogen": 0}, "what": "one periodic stack of amorphous Y₀.₉Ta₀.₁O₁.₆ and monolayer MoSe₂, with two interfaces", "formula": "Mo12Ta4Y40H8O74Se24", "method": "A stack is periodic, with one perfect trigonal prismatic sheet of 12 formula units between the two faces of a film of the insulator. The film was melted and quenched alone by the learned potential PET-MAD, with every mass set to 25 u, and four hydrogens on each face, which extra anions balance (two H₂O in an oxide). Restraints kept it within 21 Å, the anions apart, and each hydrogen on an anion near its face. That potential, with D3's dispersion, laid the sheet on the film and set the stack's height. Then r²SCAN+rVV10 relaxed its atoms for up to about eight steps at Γ, and r²SCAN at one other k-point lined up the sheet and the film's middle by the potentials at their atoms. The insulator's edges are medians over 6 cells of the glass alone, which PET-MAD quenched and r²SCAN relaxed. They are from PBE0 with 1/ε∞ of exact exchange, in one snapshot of PET-MAD's zero-point and 300 K vibrations. The sheet is cut from the 2H crystal, as r²SCAN+rVV10 relaxes that. Its edges are the free sheet's in HSE06, each moved as spin–orbit coupling moves r²SCAN's. The code is our DFT code, but for the crystal, the spin–orbit shifts and the glass's ε∞, which are VASP's.", "check_against_measurements": {"summary": "This method failed its check, against 20 barriers for holes by photoemission on MoS₂ and WS₂ of one or more layers. A change of insulator was 1.31 eV off (root mean square), where 0.5 was allowed and predicting no change gives 1.28. The values were 1.0 eV off, and the worst, one each of TiO₂ and ZnO, 2.5 eV. Three changes of channel on silica were 0.95 eV off, against 0.57. Six conduction edges by internal photoemission were from 0.4 eV too low to 1.4 eV too high. These figures are from before hydrogen was tethered to the anions in the melt. The channel's gap, which the barrier for electrons subtracts, is unchecked, as are the density, the permittivity and the bonds.", "properties": {}}, "caveats": ["The barriers rest on the dipoles of the film's faces, which the potential and the assumed amount of hydrogen set, and the standard errors leave that out. The potential feels no long-range field, and nothing keeps a film unpolarised. So a stack's barriers are for the film's middle, between faces whose own can differ by 2 eV. An insulator that is grown on a sheet may meet it quite differently, and its screening of the sheet's gap isn't included.", "A stack has a gap if r²SCAN gives it over 0.3 eV at its one k-point. The others are averaged in, and the mean is unsound if they are the majority.", "By our own rule, a cell is partly crystallised if its cations' strongest Bragg peak is over half a perfect crystal's. Glassy ones have 0.15 to 0.4 of it, and some lie between.", "The hybrid's gaps of these glasses can miss those of real films by about 2 eV either way. Silica's is 9.9 eV against a measured 8.9 (Afanas'ev and Stesmans, 2000).", "The quick quench leaves defects in some films, such as molecules of water, or silicon with under four anions."], "this_stack": {"electron_barrier_ev": 2.565, "hole_barrier_ev": 1.368, "r2scan_gap_at_one_k_point_ev": 1.605}, "mean_of_all_stacks": {"electron_barrier_ev": 2.909, "hole_barrier_ev": 1.024, "percent_with_a_gap": 100.0}, "partly_crystallised": false, "strongest_bragg_peak_of_the_cations": 0.412, "closest_pair_across_without_hydrogen": {"atoms": "Se–O", "angstrom": 2.99}, "hydrogens_on_no_anion": 0, "oxygens_with_two_or_more_hydrogens": 0, "quench_ps": 14.1, "structure_from_learned_potential": {"lattice_angstrom": [[11.46, 0.0, 0.0], [-5.73, 9.924, 0.0], [0.0, 0.0, 25.211]], "sites_fractional": [["Mo", 0.1668, 0.6662, 0.0654], ["Se", 0.833, 0.3316, 0.0001], ["Se", 0.8344, 0.3327, 0.1316], ["Mo", 0.3347, 0.9982, 0.0659], ["Se", 0.9996, 0.665, 0.9995], ["Se", 0.9986, 0.6653, 0.1305], ["Mo", 0.1663, 0.1661, 0.0659], ["Se", 0.8323, 0.8321, 0.0001], ["Se", 0.8347, 0.833, 0.1313], ["Mo", 0.3324, 0.4976, 0.0658], ["Se", 0.9997, 0.1653, 0.0001], ["Se", 0.0004, 0.166, 0.1314], ["Mo", 0.5003, 0.8323, 0.0663], ["Se", 0.1666, 0.4987, 0.9999], ["Se", 0.1669, 0.5001, 0.1307], ["Mo", 0.4993, 0.3324, 0.0666], ["Se", 0.1673, 0.9993, 0.0006], ["Se", 0.1669, 0.9977, 0.1305], ["Mo", 0.6664, 0.6655, 0.0663], ["Se", 0.3332, 0.3315, 0.0003], ["Se", 0.3315, 0.3315, 0.1318], ["Mo", 0.8331, 0.9993, 0.0661], ["Se", 0.4999, 0.6655, 0.0006], ["Se", 0.4978, 0.6634, 0.1313], ["Mo", 0.6681, 0.1657, 0.0664], ["Se", 0.3347, 0.832, 0.0003], ["Se", 0.3327, 0.8317, 0.1314], ["Mo", 0.8328, 0.498, 0.0657], ["Se", 0.5009, 0.1661, 0.0007], ["Se", 0.5009, 0.1661, 0.1319], ["Mo", 0.9993, 0.8314, 0.0652], ["Se", 0.6658, 0.4985, 0.0006], ["Se", 0.6668, 0.499, 0.1318], ["Mo", 0.9998, 0.332, 0.0657], ["Se", 0.6665, 0.9988, 0.0005], ["Se", 0.6662, 0.9985, 0.1318], ["Y", 0.8597, 0.5691, 0.3217], ["Y", 0.5712, 0.3946, 0.4064], ["O", 0.2279, 0.8609, 0.6479], ["O", 0.9276, 0.0179, 0.8081], ["O", 0.965, 0.5391, 0.6879], ["Ta", 0.1896, 0.6862, 0.5112], ["O", 0.0727, 0.0307, 0.2522], ["O", 0.2044, 0.5371, 0.3873], ["Y", 0.2464, 0.2301, 0.2779], ["Y", 0.605, 0.4016, 0.5851], ["Y", 0.6635, 0.1501, 0.4158], ["O", 0.4807, 0.1701, 0.428], ["Y", 0.7302, 0.7426, 0.4084], ["Y", 0.1022, 0.3734, 0.5327], ["O", 0.8623, 0.1936, 0.3751], ["O", 0.129, 0.2919, 0.6128], ["Y", 0.167, 0.7498, 0.8252], ["O", 0.9503, 0.7537, 0.2781], ["O", 0.6731, 0.2775, 0.6251], ["Y", 0.9062, 0.8629, 0.7433], ["O", 0.0593, 0.743, 0.5298], ["O", 0.9626, 0.8342, 0.6553], ["Y", 0.6603, 0.2372, 0.7106], ["Y", 0.736, 0.7208, 0.6192], ["O", 0.0912, 0.3581, 0.7379], ["O", 0.6586, 0.4144, 0.7366], ["O", 0.2913, 0.4326, 0.3064], ["O", 0.7667, 0.4045, 0.2648], ["O", 0.2147, 0.8617, 0.8938], ["O", 0.0806, 0.29, 0.4535], ["Ta", 0.7201, 0.2147, 0.5585], ["O", 0.9383, 0.9009, 0.369], ["Y", 0.3357, 0.1664, 0.4997], ["O", 0.1298, 0.5698, 0.5906], ["Ta", 0.2668, 0.5137, 0.75], ["O", 0.0306, 0.5087, 0.489], ["Y", 0.0039, 0.9096, 0.519], ["O", 0.5111, 0.9523, 0.3791], ["O", 0.5617, 0.512, 0.6521], ["O", 0.6683, 0.5672, 0.4729], ["O", 0.7067, 0.7881, 0.6954], ["O", 0.5667, 0.772, 0.4613], ["Y", 0.3307, 0.3572, 0.6494], ["O", 0.6397, 0.0306, 0.5897], ["O", 0.2488, 0.1487, 0.6782], ["O", 0.3415, 0.8153, 0.5536], ["O", 0.144, 0.009, 0.4551], ["O", 0.4844, 0.8435, 0.6593], ["Y", 0.2519, 0.9738, 0.717], ["O", 0.4711, 0.052, 0.6974], ["Y", 0.9074, 0.1743, 0.7619], ["O", 0.7806, 0.6686, 0.7769], ["O", 0.8525, 0.9251, 0.4712], ["O", 0.8326, 0.2119, 0.6857], ["Ta", 0.4828, 0.8723, 0.7337], ["O", 0.4727, 0.5694, 0.3967], ["Y", 0.1596, 0.894, 0.2531], ["O", 0.7699, 0.3818, 0.4117], ["Y", 0.9777, 0.0901, 0.4074], ["O", 0.0453, 0.3536, 0.2482], ["O", 0.9024, 0.2921, 0.5744], ["Y", 0.7406, 0.9909, 0.6592], ["Y", 0.0598, 0.0653, 0.6325], ["O", 0.2109, 0.5868, 0.8029], ["O", 0.7988, 0.0558, 0.2602], ["O", 0.4078, 0.3806, 0.5656], ["Y", 0.3674, 0.6702, 0.6033], ["O", 0.8111, 0.3045, 0.7855], ["O", 0.4696, 0.4174, 0.2402], ["Y", 0.5516, 0.2938, 0.2553], ["O", 0.4094, 0.7163, 0.3099], ["Y", 0.4797, 0.5581, 0.4962], ["O", 0.7129, 0.3534, 0.5211], ["Y", 0.0941, 0.8515, 0.3971], ["O", 0.3467, 0.8778, 0.7727], ["O", 0.9174, 0.6695, 0.4154], ["O", 0.3857, 0.3499, 0.4574], ["O", 0.6881, 0.8428, 0.3446], ["O", 0.9837, 0.4697, 0.3288], ["O", 0.6804, 0.5713, 0.3469], ["O", 0.2265, 0.8871, 0.3331], ["O", 0.6577, 0.7592, 0.247], ["O", 0.3471, 0.1013, 0.2605], ["O", 0.2773, 0.5326, 0.6727], ["O", 0.2399, 0.7691, 0.4461], ["Y", 0.4105, 0.0763, 0.3461], ["O", 0.4516, 0.6988, 0.7519], ["Y", 0.8648, 0.5387, 0.7632], ["Y", 0.586, 0.9193, 0.3005], ["O", 0.843, 0.9394, 0.5873], ["O", 0.5657, 0.7113, 0.5694], ["Y", 0.8423, 0.27, 0.29], ["O", 0.0777, 0.8268, 0.7648], ["O", 0.7214, 0.1173, 0.4939], ["O", 0.6098, 0.1401, 0.3048], ["O", 0.1608, 0.0685, 0.5592], ["O", 0.2899, 0.5737, 0.5151], ["O", 0.9567, 0.5779, 0.8443], ["Y", 0.0288, 0.6926, 0.6257], ["O", 0.9329, 0.0511, 0.7014], ["Y", 0.5909, 0.574, 0.7363], ["Y", 0.8738, 0.8936, 0.2859], ["Y", 0.852, 0.5532, 0.4893], ["O", 0.6604, 0.0026, 0.7476], ["O", 0.481, 0.1559, 0.5549], ["Y", 0.4255, 0.9913, 0.6096], ["Y", 0.406, 0.7336, 0.4004], ["O", 0.151, 0.1843, 0.3568], ["O", 0.4515, 0.2922, 0.3355], ["Y", 0.988, 0.4081, 0.4092], ["Y", 0.6871, 0.9134, 0.5215], ["Y", 0.192, 0.5516, 0.2961], ["O", 0.8092, 0.6009, 0.5781], ["Y", 0.0211, 0.393, 0.6553], ["O", 0.168, 0.6955, 0.2398], ["O", 0.3704, 0.4303, 0.7548], ["Y", 0.5125, 0.5763, 0.3008], ["Y", 0.2686, 0.3825, 0.3934], ["H", 0.6493, 0.7329, 0.2103], ["H", 0.0574, 0.327, 0.2134], ["H", 0.0981, 0.6398, 0.215], ["H", 0.8019, 0.0533, 0.222], ["H", 0.7892, 0.3095, 0.822], ["H", 0.2524, 0.9426, 0.9142], ["H", 0.9124, 0.6, 0.8717], ["H", 0.9239, 0.9965, 0.8451]]}, "structure_after_r2scan": {"lattice_angstrom": [[11.46, 0.0, 0.0], [-5.73, 9.924, 0.0], [0.0, 0.0, 25.211]], "sites_fractional": [["Mo", 0.1758, 0.6523, 0.0636], ["Se", 0.842, 0.3176, 0.9981], ["Se", 0.8421, 0.3179, 0.1304], ["Mo", 0.3426, 0.9836, 0.064], ["Se", 0.0077, 0.6504, 0.9975], ["Se", 0.007, 0.6496, 0.1292], ["Mo", 0.1749, 0.151, 0.0643], ["Se", 0.8408, 0.8173, 0.9984], ["Se", 0.8426, 0.8182, 0.1305], ["Mo", 0.3417, 0.4834, 0.0643], ["Se", 0.0084, 0.1511, 0.9984], ["Se", 0.009, 0.1523, 0.1303], ["Mo", 0.5086, 0.8173, 0.0643], ["Se", 0.1758, 0.4847, 0.998], ["Se", 0.1763, 0.4865, 0.1295], ["Mo", 0.5073, 0.3181, 0.0647], ["Se", 0.175, 0.9843, 0.9986], ["Se", 0.1751, 0.9827, 0.1294], ["Mo", 0.6751, 0.6507, 0.0648], ["Se", 0.3412, 0.3169, 0.9983], ["Se", 0.3398, 0.3168, 0.1308], ["Mo", 0.8419, 0.9845, 0.0644], ["Se", 0.5087, 0.6503, 0.9985], ["Se", 0.5076, 0.6497, 0.1306], ["Mo", 0.6761, 0.1517, 0.0642], ["Se", 0.3434, 0.8179, 0.9978], ["Se", 0.3425, 0.8176, 0.13], ["Mo", 0.8407, 0.4833, 0.064], ["Se", 0.509, 0.1519, 0.9986], ["Se", 0.5093, 0.1514, 0.1303], ["Mo", 0.0074, 0.8165, 0.0637], ["Se", 0.674, 0.4841, 0.9985], ["Se", 0.675, 0.484, 0.1309], ["Mo", 0.0087, 0.3185, 0.0641], ["Se", 0.6753, 0.9843, 0.9984], ["Se", 0.6746, 0.984, 0.1302], ["Y", 0.8674, 0.593, 0.3188], ["Y", 0.5695, 0.4061, 0.4057], ["O", 0.2229, 0.8615, 0.6472], ["O", 0.9098, 0.0156, 0.8101], ["O", 0.963, 0.5417, 0.6857], ["Ta", 0.1855, 0.6804, 0.5154], ["O", 0.0789, 0.043, 0.2501], ["O", 0.2037, 0.5449, 0.3858], ["Y", 0.2462, 0.2361, 0.2795], ["Y", 0.6258, 0.4159, 0.6111], ["Y", 0.6614, 0.1591, 0.4165], ["O", 0.4815, 0.1836, 0.4238], ["Y", 0.7306, 0.7593, 0.4079], ["Y", 0.079, 0.3633, 0.5312], ["O", 0.8578, 0.222, 0.3727], ["O", 0.1256, 0.2931, 0.6113], ["Y", 0.1488, 0.7376, 0.8261], ["O", 0.9499, 0.7647, 0.268], ["O", 0.6226, 0.2262, 0.6273], ["Y", 0.8949, 0.8652, 0.7453], ["O", 0.0549, 0.7427, 0.5298], ["O", 0.9639, 0.8418, 0.6607], ["Y", 0.6442, 0.2242, 0.7143], ["Y", 0.7352, 0.7345, 0.6193], ["O", 0.0819, 0.3553, 0.7387], ["O", 0.6564, 0.4186, 0.7137], ["O", 0.2859, 0.4351, 0.3077], ["O", 0.7618, 0.4182, 0.2662], ["O", 0.2074, 0.85, 0.897], ["O", 0.0662, 0.2898, 0.4506], ["Ta", 0.6954, 0.2034, 0.5556], ["O", 0.9446, 0.8807, 0.3722], ["Y", 0.3536, 0.1755, 0.503], ["O", 0.124, 0.5706, 0.5911], ["Ta", 0.2563, 0.5112, 0.7509], ["O", 0.0241, 0.5059, 0.4924], ["Y", 0.0207, 0.9239, 0.516], ["O", 0.507, 0.9602, 0.3783], ["O", 0.5386, 0.537, 0.652], ["O", 0.6831, 0.592, 0.4686], ["O", 0.7027, 0.8, 0.696], ["O", 0.5692, 0.7812, 0.4593], ["Y", 0.3225, 0.348, 0.6474], ["O", 0.6375, 0.0205, 0.5879], ["O", 0.2391, 0.1451, 0.6814], ["O", 0.3371, 0.8065, 0.5576], ["O", 0.1713, 0.0081, 0.4584], ["O", 0.4785, 0.8443, 0.6606], ["Y", 0.2313, 0.9624, 0.717], ["O", 0.4524, 0.0389, 0.7024], ["Y", 0.8986, 0.1781, 0.7637], ["O", 0.7623, 0.6626, 0.7741], ["O", 0.861, 0.9368, 0.4709], ["O", 0.8224, 0.2157, 0.6883], ["Ta", 0.4701, 0.8762, 0.7347], ["O", 0.4703, 0.5731, 0.397], ["Y", 0.1643, 0.9027, 0.2523], ["O", 0.7564, 0.3839, 0.4217], ["Y", 0.95, 0.0929, 0.4017], ["O", 0.0442, 0.373, 0.2448], ["O", 0.8824, 0.2895, 0.578], ["Y", 0.7354, 0.9992, 0.6599], ["Y", 0.0518, 0.0634, 0.6336], ["O", 0.1978, 0.5808, 0.8046], ["O", 0.812, 0.0745, 0.2595], ["O", 0.4279, 0.3472, 0.5747], ["Y", 0.3686, 0.6654, 0.6051], ["O", 0.7978, 0.3134, 0.785], ["O", 0.4646, 0.4236, 0.237], ["Y", 0.5502, 0.3009, 0.2536], ["O", 0.4249, 0.7257, 0.3125], ["Y", 0.4863, 0.5697, 0.4945], ["O", 0.6996, 0.3645, 0.5343], ["Y", 0.107, 0.8429, 0.4022], ["O", 0.3275, 0.8673, 0.7751], ["O", 0.9501, 0.6377, 0.4108], ["O", 0.3876, 0.3595, 0.46], ["O", 0.747, 0.9272, 0.3554], ["O", 0.9861, 0.4877, 0.3241], ["O", 0.687, 0.5926, 0.3472], ["O", 0.2253, 0.8927, 0.3328], ["O", 0.6653, 0.7788, 0.2587], ["O", 0.3482, 0.1086, 0.26], ["O", 0.2656, 0.5301, 0.6743], ["O", 0.2441, 0.7646, 0.4501], ["Y", 0.4114, 0.0834, 0.345], ["O", 0.4418, 0.7, 0.7519], ["Y", 0.8534, 0.542, 0.7559], ["Y", 0.6027, 0.9371, 0.3041], ["O", 0.8432, 0.947, 0.5892], ["O", 0.5682, 0.7165, 0.5665], ["Y", 0.8432, 0.2863, 0.2886], ["O", 0.0582, 0.8138, 0.7664], ["O", 0.7296, 0.1262, 0.4922], ["O", 0.6084, 0.1462, 0.3011], ["O", 0.1665, 0.0749, 0.5621], ["O", 0.2843, 0.5628, 0.518], ["O", 0.933, 0.5689, 0.8403], ["Y", 0.0253, 0.6959, 0.6248], ["O", 0.9271, 0.0571, 0.7033], ["Y", 0.5742, 0.5932, 0.7349], ["Y", 0.89, 0.9121, 0.2891], ["Y", 0.8429, 0.5481, 0.4911], ["O", 0.648, 0.007, 0.7497], ["O", 0.4897, 0.112, 0.5388], ["Y", 0.425, 0.9893, 0.6106], ["Y", 0.402, 0.7398, 0.4014], ["O", 0.1331, 0.1849, 0.3556], ["O", 0.4526, 0.3069, 0.3327], ["Y", 0.984, 0.4375, 0.407], ["Y", 0.6916, 0.9206, 0.5212], ["Y", 0.196, 0.5618, 0.2962], ["O", 0.8103, 0.6088, 0.5869], ["Y", 0.0159, 0.3933, 0.6543], ["O", 0.1801, 0.7098, 0.2381], ["O", 0.363, 0.4336, 0.7596], ["Y", 0.5056, 0.5715, 0.3016], ["Y", 0.2561, 0.3816, 0.3963], ["H", 0.6568, 0.7637, 0.2209], ["H", 0.0601, 0.3265, 0.2166], ["H", 0.103, 0.6497, 0.2168], ["H", 0.8296, 0.0785, 0.222], ["H", 0.8005, 0.3359, 0.822], ["H", 0.2732, 0.9427, 0.9033], ["H", 0.8846, 0.5972, 0.8632], ["H", 0.9086, 0.9962, 0.8472]]}, "definitions": "The barrier for holes is the channel's valence edge less the insulator's, and that for electrons is the insulator's conduction edge less the channel's. By our own rule, the glass's valence edge passes over one filled level for every 20 anions, which in oxides usually puts it 0.2 to 0.7 eV under the highest, and with nitrogen can put it further. Its conduction edge passes over up to as many empty levels that are spread over fewer than ten atoms.", "run_times": ["r²SCAN and HSE06 on the channel in our DFT code, 2 runs (3 to 12 atoms): 10 to 58 s each on 16 vCPUs (AMD EPYC).", "melt, quench and vibrations of the glass with PET-MAD, 6 runs (99 atoms): 1,136 to 1,350 s each on 4 vCPUs (AMD EPYC, Intel Xeon).", "r²SCAN relaxation of the glass in our DFT code, 6 runs (99 atoms): 85 to 481 s each on 16 vCPUs (AMD EPYC, Intel Xeon).", "levels of the glass in our DFT code, once with HSE06 and twice with dielectric-dependent PBE0, 6 runs (99 atoms): 173 to 335 s each on 16 vCPUs (AMD EPYC).", "melt and quench of the film with PET-MAD, 16 runs (126 atoms): 772 to 1,404 s each on 4 vCPUs (AMD EPYC, Intel Xeon).", "relaxation of the sheet on the film with PET-MAD and D3, 16 runs (162 atoms): 324 to 1,175 s each on 4 vCPUs (AMD EPYC, Intel Xeon).", "r²SCAN+rVV10 relaxation of the stack in our DFT code, 16 runs (162 atoms): 83 to 150 s each on 16 vCPUs (AMD EPYC)."]}